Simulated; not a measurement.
{"title": "Diffusion of Ca through MoSi₂, by Si vacancies", "series": ["Ca in silicides, on a non-metal's site", "Guests in MoSi₂, on the Si site"], "method": "Plane-wave PAW DFT in our DFT code, in a neutral periodic cell of the ideal crystal, of fixed size, at 0 K, with no zero-point energy or spin–orbit coupling. The learned potential PET-OMat-S 1.0 proposed starting structures, and gives none of the values. r²SCAN relaxed them with quicker settings: a 2×2×2 k-mesh, a smearing of 0.2 eV, coarser grids, larger cores for a host's late metals, and plane waves that fade out around 390 eV. r²SCAN's energies are single points at those structures, on a 5×5×5 mesh (interpolated from a coarser one) with that cutoff at 450 eV and a search for lower electronic and magnetic states, and are extrapolated from a smearing of 0.1 eV to none. PBEsol, RPBE and optB86b-vdW gave single points on the coarse mesh, with spin only where r²SCAN has moments and with those structures stretched to each one's own lattice, and take r²SCAN's correction for the mesh.", "search": "The potential found 14 forms and tried 41 paths between them. r²SCAN then made 9 relaxations, screened the saddles that could matter by single points, and made 6 climbing-image elastic bands, from bent starts. No saddle's vibrations were calculated. The search allows one vacancy, within 4.7 Å of the guest, and at most one host atom on a wrong site, so it leaves out clusters of vacancies. This is diffusion through the perfect lattice, while in a real film grain boundaries are often much faster.", "definitions": "The migration barrier is the highest saddle of the lowest path found on which the guest can travel without end, over the defect's lowest form. The pair has to travel as a whole, so the vacancy must also get round the guest, or leave it and come back. A binding energy is positive where the two attract. The activation energies are the highest saddle over the lone guest on its site, with and without the cost of making the vacancy, and hold at low temperature while few guests are paired. But where a vacancy costs less than the binding energy, most guests on these sites are paired in equilibrium, so the one with equilibrium vacancies counts from the pair, and equals the migration barrier. Clusters aren't allowed for. A guest that prefers another sort of site has to pay that difference too. A removed host atom goes to a reservoir at either of two limits. Each is where the host meets that pure element (body-centred cubic Mo; diamond-cubic Si) or, if that comes first, where the other element's vacancies cost nothing. Each method has its own limits, which are named as in r²SCAN. These are outer bounds, which ignore antisites, the host's other compounds and any that the guest would form. A relaxation volume is by how much the defect would swell the crystal at a fixed shape (which the bulk modulus also assumes), and directions are on the conventional cell's three axes.", "known_errors": "Against measurements, the main method's activation energies with equilibrium vacancies, taken at a pure element's chemical potential or midway between the two and not at these records' narrower limits, were 51% off on average (2.25 eV, and at worst 101% too high, for Mo in MoSi₂) for 10 cases in TiC, ZrC, NbC, NiAl, MoSi₂, TiSi₂, CoSi₂ and TiN, and 9 were too high. That misses our mark for the values. The other functionals erred alike. The cell's size and the search's limits explain a part. The rest, which wasn't tested, is probably that real samples are off stoichiometry, and diffuse by clusters of defects or along boundaries. So diffusion in a real film may be many decades faster. The barrier wasn't checked apart from the other terms. In tests, a final mesh 1.6 times as dense moved 9 barriers by 0.01 eV on average (0.4% of their size, and 0.03 eV at most), and 21 vacancies' formation energies by 0.03 eV on average (1.4% of their size, and 0.13 eV at most). Cells of twice the size moved 14 barriers by 0.09 eV on average (3.0% of their size, and 0.39 eV at most), and 12 vacancies' formation energies by 0.07 eV on average (2.3% of their size, and 0.29 eV at most). VASP in our DFT code's place moved 7 barriers by 0.01 eV on average (0.3% of their size, and 0.02 eV at most), and 4 vacancies' formation energies by 0.01 eV on average (0.3% of their size, and 0.02 eV at most). The search can miss a lower path or form. Of 53 routes that a test searched again, twice as hard and with other potentials, 4 ended with a saddle or a resting form over 0.1 eV lower, and 2 with one that much higher, by up to 23% of the barrier. Binding energies are less sure in proportion. The denser mesh moved 7 of them by 0.03 eV on average (9% of their size, and 0.06 eV at most), and the larger cells moved 10 by 0.04 eV (10%, and 0.14 eV at most).", "host": {"name": "MoSi₂", "structure": "tetragonal MoSi₂ type", "space_group": "I4/mmm (139)", "r²SCAN lattice constants, Å": [3.202, 3.202, 7.819], "r²SCAN bulk modulus, GPa": 219, "supercell": "192 sites, at least 15.01 Å from their images", "formation energy, eV per atom": {"r²SCAN": -0.47, "PBEsol": -0.6, "RPBE": -0.46, "optB86b-vdW": -0.46}, "r²SCAN mean Bader charges, e": {"Mo": 0.15, "Si": -0.08}, "r²SCAN chemical potentials, in eV from the pure elements'": {"Mo-rich": {"Si": -0.71}, "Si-rich": {"Mo": -1.41}}}, "values": {"migration barrier, eV": {"r²SCAN": 1.32, "PBEsol": 1.29, "RPBE": 1.23, "optB86b-vdW": 1.2}, "binding energy of the lowest pair, eV": {"r²SCAN": 1.08, "PBEsol": 0.99, "RPBE": 0.9, "optB86b-vdW": 0.89}, "activation energy at a fixed concentration of vacancies, eV": {"r²SCAN": 0.24, "PBEsol": 0.3, "RPBE": 0.33, "optB86b-vdW": 0.31}, "r²SCAN binding energy of a pair 4.52 Å apart, partly with the quicker settings, eV": 0.03, "the path's highest hop that moves the guest": {"in which": "the guest moves 1.69 Å", "its top over the lowest pair, eV": {"r²SCAN": 0.45, "PBEsol": 0.32, "RPBE": 0.3, "optB86b-vdW": 0.33}}, "directions": "That barrier is for travel within the (0 0 1) plane or any equivalent. A vacancy that goes further than 4.7 Å from the guest wasn't tried, and might open more directions at that barrier.", "migration barrier in all three dimensions (an upper bound), eV": {"r²SCAN": 2.28, "PBEsol": 2.2, "RPBE": 2.06, "optB86b-vdW": 1.98}, "agreement": "r²SCAN, PBEsol, RPBE and optB86b-vdW put the migration barrier from 1.20 to 1.32 eV, a spread of 9% of r²SCAN's value."}, "rates": {"about": "Each is log₁₀ of a rate in s⁻¹, as ν exp(−E/kT) with that functional's energy. ν is 6.1 THz, the frequency in a sine-shaped well of the limiting hop's r²SCAN height, length and mass. That leaves out the entropy and the number of equivalent hops, which can add two or more decades, and an error of 0.1 eV is 0.75 decades at 400 °C.", "one pair's passages over the highest saddle": {"100 °C": {"r²SCAN": -5.0, "PBEsol": -4.7, "RPBE": -3.8, "optB86b-vdW": -3.4}, "400 °C": {"r²SCAN": 2.9, "PBEsol": 3.1, "RPBE": 3.6, "optB86b-vdW": 3.8}, "800 °C": {"r²SCAN": 6.6, "PBEsol": 6.7, "RPBE": 7.0, "optB86b-vdW": 7.2}}}, "the lowest form, in r²SCAN": {"form": "The guest is on a site of Si, 0.49 Å from its centre. Empty site: Si (2.2 Å from the guest).", "guest's nearest atoms' distances, Å": {"Mo": [2.5, 2.71, 2.91, 2.91, 3.13], "Si": [2.68, 2.68, 2.88, 2.9, 2.91, 2.91]}, "guest's Bader charge, e": 1.11, "guest's Bader volume, Å³": 10.9, "guest's moment, μB": 0.0, "relaxation volume, Å³": 7.5, "atoms around the guest (x y z from it, Å)": "Mo 0.30 -0.30 2.46; Si -1.48 -1.97 1.05; Si 1.97 1.48 1.05; Mo -1.43 1.43 -1.80; Si 1.90 -1.90 1.03; Si 0.24 -0.24 -2.88; Mo -1.41 -1.91 -1.68; Mo 1.91 1.41 -1.68; Si -2.89 -0.15 -0.33; Si 0.15 2.89 -0.33; Mo 1.88 -1.88 -1.64; Si 3.38 -0.24 -0.34; Si 0.24 -3.38 -0.34"}, "the highest saddle, in r²SCAN": {"on a hop in which": "an atom of Si moves 2.46 Å", "that atom's nearest atoms' distances, Å": {"Si": [2.37, 2.56, 2.9, 2.98], "Mo": [2.42, 2.54, 2.56], "Ca": [2.73]}, "guest's nearest atoms' distances, Å": {"Mo": [2.53, 2.83, 2.84, 2.85, 2.88], "Si": [2.68, 2.7, 2.72, 2.73, 2.8, 3.1, 3.19, 3.2]}, "guest's Bader charge, e": 1.08, "guest's Bader volume, Å³": 10.4, "guest's moment, μB": 0.0, "relaxation volume, Å³": 10.1}, "path": {"about": "Energies here are r²SCAN's with the quicker settings, over form A, which is the lowest with the final ones. These hops can be repeated without end, and each round advances the guest by 1.6 Å along [1 0 0] on average.", "forms": {"A": {"energy, eV": 0.0, "form": "The guest is on a site of Si, 0.49 Å from its centre. Empty site: Si (2.2 Å from the guest)."}, "B": {"energy, eV": 1.19, "form": "The guest is on a site of Si, 0.21 Å from its centre. Empty site: Si (3.2 Å from the guest)."}}, "hops": [{"from": "A", "to": "B", "in which": "an atom of Si moves 2.46 Å", "top, eV": 1.33}, {"from": "B", "to": "A", "in which": "an atom of Si moves 2.46 Å", "top, eV": 1.33}, {"from": "A", "to": "A", "in which": "the guest moves 1.69 Å", "top, eV": 0.37}]}, "run_times": ["r²SCAN relaxation of the perfect supercell, in our DFT code (192 atoms): 129 s on 16 vCPUs (AMD EPYC).", "r²SCAN single points at the full cutoff, on the fine mesh with a search for lower electronic states, and on the coarse mesh, in our DFT code, 2 runs (191 to 192 atoms): 674 to 718 s each on 32 vCPUs (AMD EPYC).", "single points in PBEsol, RPBE, optB86b-vdW, in our DFT code, 2 runs (191 to 192 atoms): 216 to 300 s each on 8 vCPUs (AMD EPYC).", "relaxations of a reference crystal or molecule in each functional, in our DFT code, 8 runs (1 to 8 atoms): 5 to 59 s each on 8 vCPUs (AMD EPYC, Intel Xeon 6975P-C).", "a search for forms and paths with the learned potential PET-OMat-S 1.0, which only proposes structures (191 atoms): 500 s on 8 vCPUs (AMD EPYC).", "a stretch of the search for the lowest path, which is many r²SCAN relaxations and elastic bands, in our DFT code (191 atoms): 151 s on one H100.", "r²SCAN single points at the full cutoff, on the fine mesh with a search for lower electronic states, and on the coarse mesh, in our DFT code, 6 runs (191 to 192 atoms): 50 to 128 s each on one H100.", "single points in PBEsol, RPBE, optB86b-vdW, in our DFT code, 2 runs (191 to 192 atoms): 12 to 74 s each on one H100.", "a search for single sites' forms with the learned potential PET-OMat-S 1.0, which only proposes structures, 2 runs (191 to 192 atoms): 48 to 585 s each on 4 vCPUs (AMD EPYC, Intel Xeon).", "r²SCAN relaxations of one site, in our DFT code, 2 runs (191 to 192 atoms): 144 to 204 s each on 8 vCPUs (AMD EPYC, Intel Xeon 6975P-C)."]}